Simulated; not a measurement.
{"formula": "LiCePa2Se4", "space_group": "P2/m", "property": "band gap", "method": {"name": "HSE06, without phonons or spin–orbit coupling", "program": "dft", "known_error": "In our tests HSE06 left no gap in two magnets that are measured to have one of about 1 eV or more."}, "notes": ["The calculation keeps the crystal's symmetry, so it could miss a gap that needs orbitals or charges to order, or atoms to pair.", "The remaining notes are on the crystal's structure and ground state.", "Few compounds of Pa have been made, so a missing competing phase is likelier than usual.", "r²SCAN leaves the 4f electron of trivalent Ce at the Fermi level, which can make an insulator a metal. A partly filled 4f shell has several states in r²SCAN, and a calculation can end in one that is up to 0.1 eV per atom above the lowest.", "A partly filled 5f shell has several states in r²SCAN, and a calculation can end in one that is up to 0.1 eV per atom above the lowest, with another gap and another ranking of the magnetic orders. In our tests, r²SCAN's volumes for metals with moments on uranium, plutonium or americium ran from 6% too small to 15% too large.", "The ground state's moments on protactinium are the spins alone, without the orbital moments that spin–orbit coupling brings. The real moments on protactinium, and their order, may be quite different, and in many such metals they vanish.", "DFT can miss strong correlation in the 5f bands of protactinium, so the real states at the Fermi level may be quite different.", "r²SCAN can give a metal moments that are too large, or that the real one lacks, and can choose the wrong order."], "caution": "The crystal's structure or ground state is in some doubt; see the notes after the results.", "structure": {"cell": {"a": 6.867, "b": 3.993, "c": 7.59, "beta": 107.75}, "sites": [["Li", "1a", 0, 0, 0], ["Ce", "1e", 0.5, 0.5, 0], ["Pa", "1f", 0, 0.5, 0.5], ["Pa", "1g", 0.5, 0, 0.5], ["Se", "2m", 0.2393, 0, 0.7548], ["Se", "2n", 0.2368, 0.5, 0.2399]], "relaxed_in": "r²SCAN", "starting_structure": "a calculated one from the Alexandria database"}, "values": {"band_gap_eV": 0.0}, "ground_state": {"method": "r²SCAN", "program": "dft", "energy_above_hull_meV_per_atom": 28, "band_gap_eV": 0.0, "band_gap_with_spin_orbit_eV": 0.0, "magnetic_order": "ferrimagnetic"}, "notes_on_the_results": {"notes": ["Neither spin has a gap at the Fermi level in HSE06.", "The remaining notes are on the crystal's structure and ground state.", "Spin–orbit coupling takes the ground state's density of states at the Fermi level from 0.53 to 0.76 per eV per atom. So large a change may come from a sharp peak, and is then unreliable."]}, "run_times": {"this_property": ["HSE06 single point with band energies (8 atoms, 80 k-points, bands at 11 k-points, spin-polarised): 96 min on 16 vCPUs (Intel Xeon).", "PBEsol+U single point, 3 runs (8 atoms, 12 k-points, spin-polarised): 21 s to 2.1 min each on 4 vCPUs (Intel Xeon), summing to 2.9 min.", "PBEsol+U search for the lowest filling of the orbitals (8 atoms, 12 k-points, spin-polarised, light settings): 4.1 min on 4 vCPUs (Intel Xeon).", "HSE06 single point with band energies, with its SCF unconverged, 6 runs (8 atoms, 80 k-points, bands at 11 k-points, spin-polarised): 2.2 to 8.8 min each on 16 vCPUs, summing to 31 min.", "Together these used 34 vCPU-hours."]}}